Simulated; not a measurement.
{"formula": "LaCeSiCl2", "space_group": "P3m1", "property": "effective masses", "method": {"name": "r²SCAN+rVV10 without spin–orbit coupling or phonons, as the bare bands' conductivity masses, averaged over each edge's carriers at 300 K", "program": "The DFT code and BoltzTraP2 26.3.1", "known_error": "We have no test on magnets or on bands as narrow as its holes', whose masses depend strongly on the functional, and whose real carriers often hop as small polarons."}, "notes": ["A carrier's mass is the harmonic mean over directions.", "The distance to the next band is the least at one k-point, among the states within 0.1 eV of the edge.", "The masses are averaged over magnetic domains.", "The moments are held in their order, which a real crystal may have lost at 300 K. Another order, even of nearly the same energy, can halve or double a heavy mass.", "Values are capped at 50 mₑ. A heavier mass is only rough, and the interpolation's noise can make it far too light.", "The remaining notes are on the crystal's structure and ground state.", "r²SCAN leaves the 4f electron of trivalent Ce at the Fermi level, which can make an insulator a metal. A partly filled 4f shell has several states in r²SCAN, and a calculation can end in one that is up to 0.1 eV per atom above the lowest.", "Beside the open 4f shell of trivalent Ce, Eu or Yb, the gap in r²SCAN+rVV10 usually opens at the 4f levels, and was 4 to 8 times too narrow in our tests on five oxides.", "r²SCAN+rVV10 can choose the wrong magnetic order, or give one to a crystal that really has none."], "caution": "Some of these results are doubtful; see the notes after them.", "structure": {"cell": {"a": 4.387, "c": 8.658}, "sites": [["La", "1a", 0, 0, 0], ["Ce", "1b", "1/3", "2/3", 0.3916], ["Si", "1c", "2/3", "1/3", 0.1975], ["Cl", "1a", 0, 0, 0.5578], ["Cl", "1b", "1/3", "2/3", 0.8264]], "relaxed_in": "r²SCAN+rVV10", "starting_structure": "a calculated one from the Open Quantum Materials Database"}, "values": {"electron_mass_mₑ": 0.43, "electron_masses_by_direction_mₑ": {"in the ab plane": 0.36, "along c": 0.73}, "electron_density_of_states_mass_mₑ": 1.0, "effective_density_of_conduction_states_at_300_K_per_cm3": 2.6e+19, "distance_to_the_next_conduction_band_of_its_spin_eV": 0.0, "hole_mass_mₑ": "over 50", "hole_masses_by_direction_mₑ": {"in the ab plane": 43, "along c": "over 50"}, "hole_density_of_states_mass_mₑ": 21, "effective_density_of_valence_states_at_300_K_per_cm3": 2.3e+21, "distance_to_the_next_valence_band_of_its_spin_eV": 0.3}, "ground_state": {"method": "r²SCAN+rVV10", "program": "dft", "energy_above_hull_meV_per_atom": 22, "magnetic_order": "antiferromagnetic"}, "notes_on_the_results": {"notes": ["Two bands of one spin meet at the conduction bottom, to within 5 meV.", "Holes: 43.1 mₑ in the ab plane and 190 along c, with a harmonic mean of 58. Their density-of-states mass, with all bands and valleys, is 20.6 mₑ. At the edge's own wavevector, the next band of its spin lies 0.86 eV lower. Among the states within 0.1 eV of the edge, that vertical distance falls to about 0.30 eV.", "The gap of these bands, 0.18 eV, is well under HSE06's, 0.65, so their edges may be other states than the real ones, or have other shapes.", "The conduction band may be cerium's 4f, which r²SCAN misplaces.", "The magnetic cell is twice as large as the crystal's primitive cell. That folds the bands, so the next band can be the same one, brought from another wavevector.", "The remaining notes are on the crystal's structure and ground state.", "The crystal's relaxation moved far from the starting structure."]}, "run_times": {"this_property": ["r²SCAN+rVV10 single point with band energies, 6 runs (10 atoms, 144 k-points, spin-polarised): from 2.0 min (bands at 259 k-points) to 3.2 min (bands at 320 k-points) on 16 vCPUs (Intel Xeon), summing to 15 min.", "BoltzTraP2, band interpolation and Boltzmann transport (10 atoms, 12 bands, 751 irreducible k-points): 35 s on 4 vCPUs (AMD EPYC).", "Together these used 4.0 vCPU-hours."]}}